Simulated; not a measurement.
{"subject": "A step of wet etching: the Si–H bond of SiH(SiH₃)(OH)–H, attacked in water by F⁻, with 3 further water molecules", "context": "The cluster is a free molecule that stands for one site of silicon, with no lattice to hold it. The etchant is met in ammonium fluoride and buffered HF. Clusters and etchants are crossed systematically, so this needn't be a workable etch, and one step's rate isn't a film's etch rate.", "cluster_smiles": "O[SiH:1]([SiH3])[H:2]", "etchant_smiles": "[F-:3]", "numbered_atoms": "1 is the centre, 2 leaves it, and 3 or an atom like it attacks. Protons on N, O, S and halogens are free to move, so the names are of the starting forms.", "total_charge": -1, "method": {"search": "A learned potential (OrbMol-v2), with a correction for the solvent that we fitted to DFT, searched at random for the complexes, intermediates and saddles, with protons passing directly or by way of the other molecules. It kept only paths on which the named etchant breaks the named bond, though a water may bind the centre too, and which leave the cluster's other bonds whole. So an attack by another of the molecules, on another bond or on a capping group may be faster. Most of that search ran on a quicker network that we taught to copy the potential, which then refined the lowest. All structures are closed shells, so no path by way of radicals, or of the solid's own electrons and holes, was searched.", "structures_and_vibrations": "B3LYP-D4 in PySCF, in a C-PCM continuum of water with SMD's radii (but at least 2 Å for metals), then converged the lowest candidates, followed each saddle downhill to both its ends by relaxations in short steps, and gave the vibrations, by differences of its forces. Its basis is def2-SVP on H to F, and def2-TZVP on heavier atoms without the main groups' f functions, with diffuse functions on N, chalcogens and halogens. Every structure, vibration and energy here is from DFT or beyond. ", "energies": "Final energies are single points by PySCF, in the def2-TZVPD basis with density fitting, in SMD's continuum of water at 25 °C, with SMD18's radii for Br and I and at least 2 Å for each metal. Elements past Kr have def2's scalar-relativistic core potentials, and there is no other relativity, no spin–orbit coupling and no counterpoise correction. The second continuum is C-PCM, with 1.2 times the van der Waals radii (1.32 Å for H, and at least 2.4 Å for metals) and no surface tensions. The values in a vacuum are on the same structures. There most ions with two or more negative charges don't bind their last electrons, which only the basis holds in. CCSD(T) is a composite estimate of its basis limit in a vacuum, with ωB97M-V's solvation energy added: Hartree–Fock in quadruple zeta, MP2's correlation extrapolated from triple and quadruple zeta (both by PySCF), and Psi4's DLPNO-CCSD(T) less its local MP2 in triple zeta, with its normal cut-offs, but for a tight one on pairs and looser ones on triples. The bases are jun-cc-pV(n+d)Z for H, B to F and Al to Cl, cc-pwCVnZ for the d block, and aug-cc-pwCVnZ less its highest diffuse shell for the heavier p block, with core potentials from Cu on. The d block's outer cores and the heavier p block's d shells are correlated, and other cores are frozen. On 14 small reactions of ours, the local approximation was 0.014 eV (0.6% of their mean size) from canonical CCSD(T) on average, and at most 0.04 eV (3%), and bound every complex a little too weakly.", "charges_and_bond_orders": "Charges, Wiberg's bond orders (both in intrinsic atomic orbitals) and frontier levels are ωB97M-V's in SMD. Atoms are numbered by their lines in that point's own structure, and angles are in degrees.", "free_energies": "A free energy adds to each method's energy the zero-point and thermal terms of a rigid rotor and harmonic oscillator, with Grimme's free-rotor entropy for soft modes, at 1 mol/L. Each state is the lowest arrangement that was found for it, with no symmetry number or entropy of conformers, so values are for one bond. Changes of conformer and of hydrogen bonds, the moves of protons away from an intermediate's centre or within the reactants' and products' complexes, and a metal's uptake of water are all taken to be fast.", "barriers_and_rates": "The barrier is the largest rise in free energy along the path, from the separate reactants, their complex, or any intermediate that is reached before that rise's top. B3LYP-D4, with estimated thermal terms, judges which minima off the path are so reached. But where such a minimum seemed deep enough to raise the barrier, and its way in lay within about 30 kJ/mol of that top, ωB97M-V at 25 °C settles it for all methods. Every method's barrier is along the path that is lowest by ωB97M-V, which needn't be its own lowest. Rates are Eyring's, with no tunnelling or recrossing. The continuum is that of pure water at 25 °C at every temperature, which is a rough stand-in for a hot or concentrated bath, and its own entropy is counted in the energy. Bringing molecules together costs a gas's entropy here, so a barrier from the separate reactants probably grows too fast with temperature, by roughly 15 kJ/mol in 100 K, and these rates give no reliable activation energy."}, "known_errors": "These calculations missed their check against measurements, in every method. On 31 measured rates of molecules in water, ωB97M-V's barriers are 13 kJ/mol (17%) off on average, which is over a hundredfold in rate. It orders 49 of 53 clearly different pairs of molecules' rates rightly, but its differences are about as far off as the measured ones are large. Against 19 etch rates of Si, Ge and their compounds, each taken as one site's barrier, it's 27 kJ/mol (30%) off, and orders only 16 of 21 clear pairs rightly, so it doesn't predict selectivities. Its 22 activation energies are 30 kJ/mol (51%) too low on average. No molecule tested an oxidation, fluoride's attack on Si, or any bond of Si or Ge but Si–O, and nothing tested HfO₂, ZrO₂, a low-k film or any III–V compound but AlN. For Si–Si and Si–H bonds, ωB97M-V's barriers are 4 kJ/mol (5%) off on average against five etch rates of silicon, in baths with no oxidant. In our own tests, three new searches in place of the one, with an earlier and less thorough way of following them up, moved 102 barriers by 4 kJ/mol (6%) on average, 13 of them by over 10, and by at most 26. Converging and vibrating the structures again in a triple-zeta basis on every atom moved 21 smaller cases' barriers by 1.2 kJ/mol (1.4%) on average, and by at most 4. The forces leave out the grid's response. Adding it, on a finer grid, moved 34 structures' free energies by 0.3 kJ/mol on average (0.4% of a typical barrier), and by at most 3.", "separate_reactants": {"about": "The zero of every level is the cluster alone at 1 mol/L, and the etchant together with its waters at 1 mol/L, each in the continuum.", "cluster": {"centre": "Si2", "centre's_charge": 0.87, "centre's_neighbours": [{"atoms": "Si2–H5", "group": "H, which leaves", "length_ang": 1.489, "bond_order": 0.91, "charge": -0.18}, {"atoms": "Si2–O1", "group": "OH", "length_ang": 1.669, "bond_order": 0.75, "charge": -0.92, "hydrogen_bonds_accepted": 0, "angle_from_the_leaving_atom": 110}, {"atoms": "Si2–Si3", "group": "SiH₃", "length_ang": 2.346, "bond_order": 0.99, "charge": 0.37, "angle_from_the_leaving_atom": 111}, {"atoms": "Si2–H6", "group": "H", "length_ang": 1.489, "bond_order": 0.9, "charge": -0.18, "angle_from_the_leaving_atom": 107}], "highest_filled_eV": -10.13, "lowest_empty_eV": 0.879}, "etchant_with_its_waters": {"molecules": "F⁻ + 3 H₂O", "highest_filled_eV": -11.043, "imaginary_modes_counted_as_real_per_cm": ["44i"]}}, "mechanism": "associative: the centre takes a new group, and the bond breaks afterwards", "lowest_path_found": [{"point": "the reactants' complex", "molecules": "Si₂H₆O + F⁻ + 3 H₂O", "free_energy_at_25_C_kJ_per_mol": {"ωB97M-V": 21.9, "PBE0-D3(BJ)": 18.1, "r²SCAN-D4": 14.6, "LC-ωPBE-D3(BJ)": 24.0, "CCSD(T)": 24.1, "ωB97M-V in C-PCM": 21.4}, "energy_without_thermal_terms_by_ωB97M-V_kJ_per_mol": -44.2, "centre": "Si2", "centre's_charge": 0.86, "centre's_neighbours": [{"atoms": "Si2–H4", "group": "H, which leaves", "length_ang": 1.486, "bond_order": 0.93, "charge": -0.16}, {"atoms": "Si2–O1", "group": "OH", "length_ang": 1.656, "bond_order": 0.77, "charge": -0.93, "hydrogen_bonds_accepted": 1, "angle_from_the_leaving_atom": 107}, {"atoms": "Si2–Si3", "group": "SiH₃", "length_ang": 2.355, "bond_order": 0.96, "charge": 0.32, "angle_from_the_leaving_atom": 110}, {"atoms": "Si2–H10", "group": "H", "length_ang": 1.49, "bond_order": 0.9, "charge": -0.18, "angle_from_the_leaving_atom": 108}]}, {"point": "held point 1", "what": "No lower saddle was found for this part, in which Si2–F5 forms. In its place this is the structure relaxed with Si2–F5 held apart, from which DFT falls to the bonded side when it's let go.", "force_left_on_that_bond_eV_per_ang": 0.12, "free_energy_at_25_C_kJ_per_mol": {"ωB97M-V": 48.0, "PBE0-D3(BJ)": 49.2, "r²SCAN-D4": 44.3, "LC-ωPBE-D3(BJ)": 51.7, "CCSD(T)": 52.1, "ωB97M-V in C-PCM": 46.4}, "energy_without_thermal_terms_by_ωB97M-V_kJ_per_mol": -16.4, "centre": "Si2", "centre's_charge": 0.87, "centre's_neighbours": [{"atoms": "Si2–H4", "group": "H, which leaves", "length_ang": 1.488, "bond_order": 0.9, "charge": -0.18}, {"atoms": "Si2–O1", "group": "OH", "length_ang": 1.676, "bond_order": 0.73, "charge": -0.92, "hydrogen_bonds_accepted": 0, "angle_from_the_leaving_atom": 110}, {"atoms": "Si2–Si3", "group": "SiH₃", "length_ang": 2.355, "bond_order": 0.96, "charge": 0.35, "angle_from_the_leaving_atom": 111}, {"atoms": "Si2–F5", "group": "F", "length_ang": 3.276, "bond_order": 0, "charge": -0.73, "hydrogen_bonds_accepted": 2, "angle_from_the_leaving_atom": 77}, {"atoms": "Si2–H10", "group": "H", "length_ang": 1.481, "bond_order": 0.93, "charge": -0.16, "angle_from_the_leaving_atom": 109}]}, {"point": "intermediate 1", "what": "an adduct", "molecules": "Si₂H₆OF⁻ + 3 H₂O", "free_energy_at_25_C_kJ_per_mol": {"ωB97M-V": 30.4, "PBE0-D3(BJ)": 35.8, "r²SCAN-D4": 30.9, "LC-ωPBE-D3(BJ)": 37.8, "CCSD(T)": 37.8, "ωB97M-V in C-PCM": 25.2}, "energy_without_thermal_terms_by_ωB97M-V_kJ_per_mol": -42.0, "centre": "Si2", "centre's_charge": 0.91, "centre's_neighbours": [{"atoms": "Si2–H4", "group": "H, which leaves", "length_ang": 1.485, "bond_order": 0.9, "charge": -0.2}, {"atoms": "Si2–O1", "group": "OH", "length_ang": 1.802, "bond_order": 0.52, "charge": -0.92, "hydrogen_bonds_accepted": 1, "angle_from_the_leaving_atom": 89}, {"atoms": "Si2–Si3", "group": "SiH₃", "length_ang": 2.36, "bond_order": 0.94, "charge": 0.29, "angle_from_the_leaving_atom": 123}, {"atoms": "Si2–F5", "group": "F", "length_ang": 1.884, "bond_order": 0.34, "charge": -0.67, "hydrogen_bonds_accepted": 1, "angle_from_the_leaving_atom": 86}, {"atoms": "Si2–H10", "group": "H", "length_ang": 1.49, "bond_order": 0.9, "charge": -0.2, "angle_from_the_leaving_atom": 119}]}, {"point": "saddle 1", "what": "Between the two ends of its descents, Si2–H4 breaks, H9 moves from O1 to O8 and H19 moves from O8 to H4.", "unstable_mode_per_cm": "913i", "that_mode_mostly_changes": ["O8–H19", "H4–H19"], "free_energy_at_25_C_kJ_per_mol": {"ωB97M-V": 84.9, "PBE0-D3(BJ)": 76.4, "r²SCAN-D4": 61.7, "LC-ωPBE-D3(BJ)": 92.0, "CCSD(T)": 93.5, "ωB97M-V in C-PCM": 75.7}, "energy_without_thermal_terms_by_ωB97M-V_kJ_per_mol": 24.5, "centre": "Si2", "centre's_charge": 1.19, "centre's_neighbours": [{"atoms": "Si2–H4", "group": "H₂, which leaves", "length_ang": 2.042, "bond_order": 0.23, "charge": -0.3}, {"atoms": "Si2–O1", "group": "OH", "length_ang": 1.664, "bond_order": 0.73, "charge": -0.92, "hydrogen_bonds_accepted": 1, "angle_from_the_leaving_atom": 87}, {"atoms": "Si2–Si3", "group": "SiH₃", "length_ang": 2.337, "bond_order": 0.93, "charge": 0.31, "angle_from_the_leaving_atom": 75}, {"atoms": "Si2–F5", "group": "F", "length_ang": 1.676, "bond_order": 0.52, "charge": -0.64, "hydrogen_bonds_accepted": 0, "angle_from_the_leaving_atom": 176}, {"atoms": "Si2–H10", "group": "H", "length_ang": 1.482, "bond_order": 0.86, "charge": -0.2, "angle_from_the_leaving_atom": 80}], "other_changing_bonds": [{"atoms": "H4–H19", "length_ang": 0.99, "bond_order": 0.48}, {"atoms": "O8–H19", "length_ang": 1.272, "bond_order": 0.39}]}, {"point": "the products' complex", "molecules": "Si₂H₄OF⁻ + H₂ + 3 H₂O", "free_energy_at_25_C_kJ_per_mol": {"ωB97M-V": -43.6, "PBE0-D3(BJ)": -38.0, "r²SCAN-D4": -53.8, "LC-ωPBE-D3(BJ)": -33.3, "CCSD(T)": -45.1, "ωB97M-V in C-PCM": -51.8}, "energy_without_thermal_terms_by_ωB97M-V_kJ_per_mol": -84.3, "centre": "Si2", "centre's_charge": 1.28, "centre's_neighbours": [{"atoms": "Si2–H4", "group": "H₂, which leaves", "length_ang": 3.832, "bond_order": 0, "charge": 0.0}, {"atoms": "Si2–O1", "group": "O", "length_ang": 1.587, "bond_order": 1.0, "charge": -1.07, "hydrogen_bonds_accepted": 2}, {"atoms": "Si2–Si3", "group": "SiH₃", "length_ang": 2.359, "bond_order": 0.91, "charge": 0.27}, {"atoms": "Si2–F5", "group": "F", "length_ang": 1.656, "bond_order": 0.56, "charge": -0.62, "hydrogen_bonds_accepted": 0}, {"atoms": "Si2–H10", "group": "H", "length_ang": 1.494, "bond_order": 0.84, "charge": -0.23}]}], "barrier": {"at_25_C_kJ_per_mol": {"ωB97M-V": 84.9, "PBE0-D3(BJ)": 76.4, "r²SCAN-D4": 61.7, "LC-ωPBE-D3(BJ)": 92.0, "CCSD(T)": 93.5, "ωB97M-V in C-PCM": 75.7}, "range_over_the_methods_kJ_per_mol": 31.8, "that_range_as_percent_of_ωB97M-V's_barrier": 37, "by_ωB97M-V_it_runs": "from the separate reactants to saddle 1", "its_parts_by_ωB97M-V_kJ_per_mol": {"energy_in_a_vacuum": -54.0, "the_continuum": 78.5, "zero_point_energy": 1.2, "thermal_enthalpy": -5.7, "minus_T_times_entropy": 64.9}, "the_same_rise_by_the_structures'_B3LYP-D4_kJ_per_mol": 94.6}, "rates": [{"celsius": 25, "barrier_by_ωB97M-V_kJ_per_mol": 84.9, "log10_of_the_rate_per_second_with_1_mol_per_L_of_etchant": {"ωB97M-V": -2.1, "PBE0-D3(BJ)": -0.6, "r²SCAN-D4": 2.0, "LC-ωPBE-D3(BJ)": -3.3, "CCSD(T)": -3.6, "ωB97M-V in C-PCM": -0.5}, "log10_of_the_dilute_rate_constant_from_the_separate_reactants_by_ωB97M-V_L_per_mol_s": -2.1}, {"celsius": 80, "barrier_by_ωB97M-V_kJ_per_mol": 96.3, "log10_of_the_rate_per_second_with_1_mol_per_L_of_etchant": {"ωB97M-V": -1.4, "PBE0-D3(BJ)": -0.1, "r²SCAN-D4": 2.1, "LC-ωPBE-D3(BJ)": -2.4, "CCSD(T)": -2.7, "ωB97M-V in C-PCM": 0.0}}], "net_reaction": {"about": "That bond's reaction with the neutral reagent, between separate molecules in the continuum with no explicit water, each at 1 mol/L but for water, which is pure. Against eight measured equilibria, ωB97M-V's net reactions are 28 kJ/mol (109%) too favourable for the four in which HF replaces a borate's OH, and 6 (47%) off on average for the rest. Against the NBS tables (Wagman et al., J. Phys. Chem. Ref. Data 11, Suppl. 2, 1982), ωB97M-V in SMD hydrates a lone HF 14 kJ/mol (43%) too weakly, and a water 4 kJ/mol (16%) too strongly, which by itself makes the side with HF too high.", "smiles": "F + O[SiH2][SiH3] >> O[SiH](F)[SiH3] + [H][H]", "free_energy_at_25_C_kJ_per_mol": {"ωB97M-V": -113.0, "PBE0-D3(BJ)": -104.0, "r²SCAN-D4": -119.8, "LC-ωPBE-D3(BJ)": -107.6, "CCSD(T)": -111.3, "ωB97M-V in C-PCM": -117.6}, "energy_without_thermal_terms_by_ωB97M-V_kJ_per_mol": -110.6}, "other_saddles_or_held_points": {"about": "These are the structures' own B3LYP-D4 energies, with no thermal terms, above the reactants' complex. None is on the paths above.", "list": [{"between": ["intermediate 1", "an intermediate with the bond broken and a new group on the centre"], "is_a_saddle": false, "energy_kJ_per_mol": 90.3, "changing_bonds_ang": ["Si–H 3.42"]}, {"between": ["the products' complex", "an intermediate with the bond broken and a new group on the centre"], "is_a_saddle": true, "energy_kJ_per_mol": 105.6, "changing_bonds_ang": ["H–H 2.39"]}]}, "starts_in_the_search": 9635, "series": ["Si(SiH₃)–H, with H or OH on the centre, in which what changes is the number of OH groups on the centre", "SiH(SiH₃)(OH)–H with each etchant"], "structures_ang": {"the separate cluster": ["O 1.200 1.192 0.939", "Si -0.329 0.684 0.506", "Si -0.036 -1.177 -0.893", "H 1.281 1.957 1.530", "H -1.120 0.325 1.715", "H -1.060 1.772 -0.199", "H 0.677 -2.265 -0.173", "H -1.366 -1.682 -1.326", "H 0.752 -0.807 -2.098"], "the reactants' complex": ["O -1.624 0.039 -0.910", "Si -1.731 0.998 0.435", "Si 0.389 1.645 1.232", "H -2.508 2.201 0.040", "F -0.293 -2.065 -0.623", "O 1.969 -1.058 -1.416", "O -0.144 -2.378 1.968", "O 0.428 0.911 -2.716", "H -1.114 -0.837 -0.807", "H -2.474 0.310 1.528", "H 1.232 0.456 1.535", "H 1.109 2.481 0.236", "H 0.243 2.438 2.484", "H 1.132 -1.481 -1.075", "H 2.412 -0.709 -0.629", "H -0.191 -2.259 0.982", "H 0.473 -1.694 2.266", "H 1.077 0.288 -2.319", "H -0.386 0.716 -2.211"], "held point 1": ["O -1.231 3.692 0.897", "Si -0.517 2.188 1.093", "Si -1.744 0.508 -0.010", "H -0.389 1.882 2.544", "F 0.887 -0.772 1.117", "O 2.279 0.024 -0.855", "O 0.012 -2.943 0.125", "O 1.258 -2.174 -2.281", "H -2.173 3.778 1.111", "H 0.837 2.370 0.520", "H -2.134 -0.594 0.904", "H -1.020 -0.046 -1.181", "H -3.007 1.116 -0.524", "H 1.935 0.889 -1.124", "H 1.723 -0.241 -0.053", "H 0.484 -3.666 0.563", "H 0.349 -2.098 0.566", "H 0.787 -2.555 -1.506", "H 1.660 -1.358 -1.906"], "intermediate 1": ["O 0.145 -0.293 -2.370", "Si -0.668 0.799 -1.188", "Si 1.263 1.373 0.041", "H -1.559 -0.324 -0.799", "F -1.585 1.803 0.115", "O 0.993 -2.297 -0.774", "O -0.402 -2.158 1.682", "O -1.823 0.235 2.258", "H 0.857 0.120 -2.880", "H -1.151 1.782 -2.199", "H 2.541 0.900 -0.571", "H 1.394 2.853 0.195", "H 1.231 0.818 1.425", "H 1.940 -2.163 -0.618", "H 0.737 -1.585 -1.422", "H -0.853 -1.294 1.802", "H 0.060 -2.110 0.816", "H -1.755 0.866 1.500", "H -1.364 0.676 2.988"], "saddle 1": ["O 1.724 0.241 -0.113", "Si 1.338 -1.378 -0.114", "Si -0.833 -1.968 -0.745", "H 0.184 -1.011 1.531", "F 2.243 -1.790 -1.463", "O 0.173 1.695 -2.037", "O -1.594 2.371 0.048", "O 0.118 1.232 1.733", "H 1.273 0.771 0.602", "H 2.039 -2.212 0.889", "H -0.966 -2.464 -2.147", "H -1.746 -0.804 -0.595", "H -1.316 -3.051 0.157", "H 0.816 1.191 -1.497", "H -0.508 1.959 -1.377", "H -2.385 1.812 0.031", "H -1.009 1.968 0.754", "H 0.344 1.479 2.642", "H 0.106 -0.040 1.700"], "the products' complex": ["O -0.947 0.507 0.460", "Si -0.050 1.812 0.567", "Si 2.082 1.409 1.493", "H 1.419 -0.407 -2.191", "F -0.728 2.922 1.591", "O -1.650 -2.866 -1.032", "O -2.332 -0.203 -1.657", "O -0.131 -1.900 1.137", "H 0.815 -1.945 0.934", "H 0.046 2.581 -0.710", "H 1.965 0.813 2.853", "H 2.858 0.457 0.650", "H 2.886 2.658 1.616", "H -1.082 -2.644 -0.261", "H -1.944 -1.982 -1.347", "H -1.847 0.101 -2.438", "H -1.796 0.127 -0.870", "H 0.841 -0.484 -1.702", "H -0.403 -0.958 0.906"]}, "run_times": ["search by a learned potential (OrbMol-v2) plus a model of solvation, 2 runs (10 to 19 atoms): 170 to 1,010 s each on 16 vCPUs (AMD EPYC, Intel Xeon).", "convergence of saddles, with the descents to their ends, by B3LYP-D4 in C-PCM water, in PySCF, 4 runs (19 atoms): 255 to 1,084 s each on 8 vCPUs (AMD EPYC, Intel Xeon).", "relaxation of the lowest candidates by B3LYP-D4 in C-PCM water, in PySCF, 3 runs (19 atoms): 195 to 241 s each on 8 vCPUs (AMD EPYC, Intel Xeon).", "vibrations by B3LYP-D4 in C-PCM water, in PySCF, 5 runs (19 atoms): 208 to 317 s each on 16 vCPUs (AMD EPYC, Intel Xeon).", "def2-TZVPD single points in PySCF, in four functionals in SMD water, and in ωB97M-V also in C-PCM and a vacuum, 12 runs (2 to 19 atoms): 5 to 357 s each on 4 vCPUs (AMD EPYC, Intel Xeon).", "search by a learned potential (OrbMol-v2) plus a model of solvation, 4 runs (2 to 9 atoms): 11 to 238 s each on 4 vCPUs (AMD EPYC).", "relaxation of the lowest candidates by B3LYP-D4 in C-PCM water, in PySCF, 5 runs (2 to 10 atoms): 12 to 149 s each on 4 vCPUs (AMD EPYC, Intel Xeon).", "vibrations by B3LYP-D4 in C-PCM water, in PySCF, 5 runs (2 to 10 atoms): 4 to 75 s each on 4 vCPUs (AMD EPYC, Intel Xeon)."]}